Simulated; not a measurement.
{"formula": "TlCuPuSe3", "space_group": "Cmcm", "property": "orbital make-up of the electronic states", "method": {"name": "r²SCAN+rVV10, with Löwdin's projections of the states", "program": "our DFT code", "known_error": "In our tests on 61 crystals, our DFT code and VASP agreed within 0.05 eV on a centre and 1 point on a share nine times in ten, but another choice of orbitals often changes a share by 10 to 60% of itself, and typically moves a centre by 0.1 eV, or by 0.3 for an early metal's d and 0.7 for a metal's p."}, "notes": ["Our DFT code projects the states on free atoms' orbitals, made orthogonal by Löwdin's method, and our own script averages over energy, so counts and shares are approximate.", "A shell's centre is the mean energy of the middle 80% of its filled states, over all its element's atoms, and its marks are the means around their 10% and 90% points. Its count includes its share of the bonds, so a formally empty shell has one too.", "Energies are from the valence-band top, and states are counted down to −12 eV, or −17 for Tl 6s, Tl 6p, Pu 6d and Se 4p. A shell may have gaps between its marks, so its centre is a mean and needn't be a level. Weight in a distant band can pull a mark far out, and the centre too.", "In reality the 5f states of Pu are much changed by spin–orbit coupling and by correlation, which are left out, so their figures are only a rough guide.", "The shares of the highest filled and the lowest empty state are means over any states that are degenerate with them. Those within 0.3 eV can differ, since a flatter band nearby can outweigh that state.", "The rest of the states lies in shells that aren't named, such as most elements' outer s, or in no orbital, as between the atoms. Most metals' empty p shells aren't projected on, so their neighbours' counts and shares take in part of that weight.", "The d shell of Pu is wide enough to take in part of the neighbours' states, so its weight in the filled states can be too high.", "These states are calculated without spin–orbit coupling, which would split Se 4p and Tl 6p, and could mix or swap the make-up of the band edges.", "The remaining notes are on the crystal's structure and ground state.", "A partly filled 5f shell has several states in r²SCAN, and a calculation can end in one that is up to 0.1 eV per atom above the lowest, with another gap and another ranking of the magnetic orders.", "r²SCAN puts the filled 5f levels of plutonium too high and the empty ones too low, so the real gap may be much wider than r²SCAN's.", "The ground state's two gaps alone don't show whether spin–orbit coupling has inverted the bands.", "r²SCAN+rVV10 can choose the wrong magnetic order, or give one to a crystal that really has none."], "caution": "The crystal's structure or ground state is in some doubt; see the notes after the results.", "values": {"filled_shells": {"Tl 6s": {"electrons_per_atom": 1.9, "centre_eV": -4.46, "lower_mark_eV": -5.9, "upper_mark_eV": -1.4}, "Tl 6p": {"electrons_per_atom": 0.9, "centre_eV": null, "lower_mark_eV": null, "upper_mark_eV": -1.2}, "Cu 3d": {"electrons_per_atom": 9.7, "centre_eV": -2.12, "lower_mark_eV": -3.3, "upper_mark_eV": -0.8}, "Pu 6d": {"electrons_per_atom": 2.5, "centre_eV": null, "lower_mark_eV": null, "upper_mark_eV": -1.1}, "Pu 5f": {"electrons_per_atom": 5.1, "centre_eV": -1.36, "lower_mark_eV": -2.4, "upper_mark_eV": -0.4}, "Se 4p": {"electrons_per_atom": 4.4, "centre_eV": -2.51, "lower_mark_eV": -4.5, "upper_mark_eV": -0.7}}, "shares_within_0.3_eV_of_the_valence_band_top_percent": {"Pu 5f": 45, "Se 4p": 32, "Cu 3d": 15, "Tl 6s": 3, "Pu 6d": 2, "Tl 6p": 1, "the rest": 2}, "shares_within_0.3_eV_of_the_conduction_band_bottom_percent": {"Pu 5f": 84, "Se 4p": 9, "Cu 3d": 3, "Pu 6d": 2, "Tl 6p": 1, "the rest": 1}, "shares_of_the_highest_filled_state_percent": {"Pu 5f": 79, "Se 4p": 12, "Cu 3d": 8, "Tl 6p": 1, "the rest": 1}, "shares_of_the_lowest_empty_state_percent": {"Pu 5f": 97, "Tl 6p": 1, "Cu 3d": 1, "the rest": 1}, "other_spins_edge_below_the_valence_band_top_eV": 0.1, "other_spins_edge_above_the_conduction_band_bottom_eV": 1.39, "top_and_bottom_have_opposite_spins": false}, "structure": {"cell": {"a": 4.097, "b": 14.112, "c": 10.64}, "sites": [["Tl", "4c", 0, 0.2515, 0.25], ["Cu", "4c", 0, 0.5364, 0.25], ["Pu", "4a", 0, 0, 0], ["Se", "4c", 0, 0.9353, 0.25], ["Se", "8f", 0, 0.3699, 0.5603]], "relaxed_in": "r²SCAN+rVV10", "starting_structure": "a calculated one from the Alexandria database"}, "ground_state": {"method": "r²SCAN+rVV10", "program": "our DFT code", "energy_above_hull_meV_per_atom": 0, "magnetic_order": "ferromagnetic", "kind_of_order_is_decided_in_this_method": false}, "notes_on_the_results": {"notes": ["Part of Tl 6p lies far down, among the s bands, which pull its lower mark down to −12.6 eV, and can pull its centre too, which comes out at −4.32 eV, so neither is given as a value.", "Part of Pu 6d lies far down, among the s bands, which pull its lower mark down to −12.7 eV, and can pull its centre too, which comes out at −4.46 eV, so neither is given as a value.", "The remaining notes are on the crystal's structure and ground state.", "The ground state's moments on plutonium are the spins alone, without the orbital moments that spin–orbit coupling brings. The real moments on plutonium, and their order, may be quite different, or they may vanish.", "The magnetic order is undecided, since the lowest states are too close to rank with confidence."]}, "run_times": {"this_property": ["Our DFT code, r²SCAN+rVV10 single point with density of states (12 atoms, 192 k-points, 1,176-point k-mesh for the density of states, spin-polarised): 3.5 min on 16 vCPUs (Intel Xeon)."]}}